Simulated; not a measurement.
{"property": "adsorption energy", "adsorbate": "WCl6", "adsorbate_name": "tungsten hexachloride", "adsorbate_formula": "Cl6W", "surface": "bare NiAl(110)", "series": ["Adsorption of compounds of W on bare NiAl(110), changing the ligands", "Adsorption of WCl6 on bare silicides and aluminides, changing the compound"], "definition": "The energy of the slab with one adsorbate, less those of the relaxed clean slab and the free adsorbate, so that a negative one means binding. It has no zero-point, thermal or spin–orbit term.", "method": "Plane-wave PAW DFT, with a dipole correction and Gaussian smearing of 0.2 eV, extrapolated to none. r²SCAN+rVV10 relaxed the slabs at a cutoff of 570 eV with a shifted 2×2 mesh, and their energies are single points with a Γ-centred 3×3 mesh. rev-vdW-DF2 and vdW-DF2 each relaxed the lowest structure and its references again, with no search of its own (so a looser form may be lower in it) and with the slab scaled to its own lattice, at 510 eV (570 for vdW-DF2). The free adsorbate is in a box, at Γ with 0.01 eV of smearing. The DFT code's cutoffs are the middle of a smooth edge, and its single points have its search for lower electronic states. Its runs with the adsorbate are spin-polarised, with a free moment.", "slab": "The slab was cut from the bulk crystal, with 4 atomic layers. The lowest 2 are held at the bulk's places. Its cell has 32 Ni and 32 Al, and one adsorbate on one side, which is 1.08 per nm².", "search": "The learned potential PET-MAD with D3 and another learned potential proposed poses from 240 starts and 48 further moves. DFT took a few steps in 12 trials, and went on to relax 4. The search was for the whole molecule, and didn't look for its reactions, whose products may lie much lower. Starts were put in contact, so a barrier may lie between the gas and a structure here.", "known_errors": "Against 16 measured energies of NH₃ and small organic molecules on Cu, Ag, Au and Pt, r²SCAN+rVV10 failed our check. It missed them by 0.22 eV on average (31% of their mean), always binding too strongly, and changes between like cases by 0.22 eV (42%). The other methods' errors in the energies were 11% in rev-vdW-DF2, 34% in vdW-DF2 and 55% in RPBE (4 cases). None of those adsorbates had Cl or W. Against the RPA on its own structures, on Cu, Ru, Mo and TiN, r²SCAN+rVV10 bound molecules more strongly by 0.42 eV on average (44%, in 38 cases), and atoms and radicals by 0.45 eV (12%, in 17). rev-vdW-DF2 did so by 21% and 13%. In 70 random cases, two searches that were at least as thorough as this one differed by over 0.05 eV in five (by up to 1.2 eV, or about 50%), and in a sixth only one of them found a minimum with the molecule whole. So a lower structure is missed in a few per cent or more. In 25 cases, 1.3 to 2 times the area moved the energy by 0.02 eV on average (1%), and 0.19 at most. On ten metallic faces two more held layers moved CO's and O's energies by 0.06 eV on average (2%), and by 0.13 at most.", "doubts": ["Some of these results are doubtful; see the notes after them."], "adsorption_energy_eV": {"r²SCAN+rVV10": -2.57, "rev-vdW-DF2": -2.34, "vdW-DF2": null}, "why_null": {"vdW-DF2": "It didn't keep this form in that functional. It is split into Cl4W (bonded to the surface's Al and Ni), Cl (bonded to the surface's Al and Ni) and Cl (bonded to the surface's Al). Within the adsorbate 2 W–Cl bonds opened."}, "agreement": "The 2 functionals agree on the sign. They span 0.23 eV, or 9% of r²SCAN+rVV10's value.", "lower_product_from_another_start": {"about": "So in r²SCAN+rVV10 the whole adsorbate is at best metastable. The barrier to this wasn't calculated and may be high, and other products may lie lower.", "spin": "Unlike the main structure, this one was calculated without spin, and wasn't tested for a magnetic state.", "binding": "It is split into Cl4W (bonded to the surface's Al and Ni) and 2 × Cl (bonded to the surface's Al and Ni). Within the adsorbate 2 W–Cl bonds opened.", "energy_from_the_same_zero_eV": {"r²SCAN+rVV10": -3.71, "rev-vdW-DF2": -3.36, "vdW-DF2": -2.23}}, "in_r²SCAN+rVV10": {"geometry": {"about": "A bond here is a distance within 0.4 Å of the sum of two covalent radii, or 0.3 Å with H.", "binding": "Its W is bonded to 2 Al and 2 Ni of the surface; 1 of its Cl is bonded to 1 Ni of the surface; 4 of its Cl are each bonded to 1 Al of the surface.", "bonds_to_the_surface": {"adsorbate W (which had bonds to 6 Cl) to surface Ni": {"ang": [2.46, 3.07], "bond_index_ICOBI": [0.48, 0.14]}, "adsorbate Cl (which had bonds to 1 W) to surface Ni": {"ang": [2.27], "bond_index_ICOBI": [0.21]}, "adsorbate Cl (which had bonds to 1 W) to surface Al": {"ang": [2.26, 2.26, 2.34, 2.35], "bond_index_ICOBI": [0.59, 0.58, 0.48, 0.48]}, "adsorbate W (which had bonds to 6 Cl) to surface Al": {"ang": [3.04, 3.05], "bond_index_ICOBI": [0.22, 0.22]}}, "height_of_its_lowest_W_over_the_outermost_Al_and_Ni_ang": 2.3, "its_most_changed_bonds_free_and_adsorbed_ang": {"W–Cl": [[2.291, 2.728], [2.291, 2.701], [2.291, 2.469], [2.291, 2.463]]}, "largest_move_in_the_slab_but_for_H_ang": {"Ni": 0.18}, "shortest_distance_to_its_periodic_images_ang": 5.03}, "parts_of_the_energy_eV": {"straining_the_slab": 0.43, "straining_the_adsorbate": 5.12, "between_its_periodic_images_without_the_slab": -0.03, "joining_the_two_in_those_shapes": -8.09}, "rVV10's_term_within_the_whole_eV": -0.82, "bader_charges_e": {"net_on_the_adsorbate's_atoms": -2.09, "at_its_closest_bonds_before_and_after": {"adsorbate Cl (which had bonds to 1 W)": [-0.42, -0.51], "surface Ni": [-1.81, -1.92], "adsorbate W (which had bonds to 6 Cl)": [2.55, 1.68], "surface Al": [1.51, 1.87]}}, "dipole_of_the_free_adsorbate_debye": 0.0, "work_function_clean_and_covered_eV": [4.87, 5.62], "d_band_centre_of_the_clean_site_from_the_fermi_level_eV": {"Ni": -1.65}, "moments_muB": {"free_adsorbate": 0.0, "clean_slab": 0.0, "slab_with_the_adsorbate": 0.83, "of_which_on_the_adsorbate_by_hirshfeld": 0.73, "largest_on_an_atom_of_the_slab": {"Ni": 0.21}}, "other_relaxed_structures": [{"binding": "1 of its Cl is bonded to 1 Ni of the surface; 2 of its Cl are each bonded to 1 Al of the surface.", "closest_bonds": ["adsorbate Cl (which had bonds to 1 W) to surface Ni, 2.34 Å", "adsorbate Cl (which had bonds to 1 W) to surface Al, 2.41 Å"], "spin": "Unlike the main structure, this one was calculated without spin, and wasn't tested for a magnetic state.", "energy_from_the_same_zero_eV": -1.68}], "structure": {"about": "In Å, from the slab's nearest atom, with z along the outward normal.", "cell_ang": [[11.43, 0.0, 0.0], [-5.715, 8.082, 0.0], [0.0, 0.0, 27.0]], "adsorbate": ["W 2.22 -2.02 2.11", "Cl -0.01 -3.54 2.22", "Cl 2.87 0.36 2.33", "Cl 1.77 -1.99 4.40", "Cl -0.03 -0.48 2.21", "Cl 2.88 -4.38 2.32", "Cl 4.63 -2.01 2.14"], "nearest_atoms_of_the_slab": ["Al 0.00 0.00 0.00", "Al 0.00 -4.00 0.01", "Ni 4.34 -2.00 -0.11", "Al 2.88 0.09 0.00", "Al 2.87 -4.09 -0.01", "Ni 1.57 -2.00 -0.26", "Al 5.79 -4.06 -0.15", "Al 5.79 0.06 -0.15", "Ni -1.56 -2.01 -0.34", "Ni 4.33 -6.06 -0.35", "Ni 1.41 -6.03 -0.36", "Ni 1.41 2.03 -0.35", "Ni 4.33 2.06 -0.35", "Ni 7.18 -2.00 -0.33", "Al -2.89 0.05 -0.12", "Al -2.89 -4.05 -0.11"]}}, "as_the_other_functionals_relaxed_it": {"rev-vdW-DF2": {"lattice_longer_by_percent": 0.8, "bond_from_its_W_to_Ni_ang": 2.45}}, "orbital_levels_from_the_vacuum_eV": {"about": "An empty level within 1.2 eV of the vacuum is left out.", "r²SCAN+rVV10": {"free_adsorbate": {"highest_filled": -8.13, "lowest_empty": -5.73}}}, "notes_on_the_results": {"doubts": ["It counts as whole, but has 1 W–Cl bond stretched by over 18%, and so has gone part of the way to a reaction."]}, "runs_below": "They are those on the slab with its adsorbate, and any that ran out of memory. The references' had like inputs, and are left out with their warnings. The first steps were stopped after six on purpose, which the DFT code can call a failure.", "run_times": ["relaxations with a learned potential, and not DFT (71 atoms): 25 s on one shared H100.", "search for poses with the learned potential PET-MAD-S 1.6.0 and D3 (71 atoms): 628 s on 16 vCPUs (AMD EPYC).", "r²SCAN+rVV10 first steps from several poses in the DFT code, 4 runs (71 atoms): 222 to 487 s each on 8 vCPUs (AMD EPYC).", "r²SCAN+rVV10 relaxation, 2 runs (71 atoms): 199 to 310 s each on 8 vCPUs (AMD EPYC).", "r²SCAN+rVV10 single point, 2 runs (71 atoms): 611 to 2,002 s each on 16 vCPUs (AMD EPYC, Intel Xeon).", "r²SCAN+rVV10 single point, 2 runs (71 atoms): 293 to 302 s each on 8 vCPUs (AMD EPYC).", "rev-vdW-DF2 relaxation, 2 runs (71 atoms): 155 to 198 s each on 8 vCPUs (Intel Xeon).", "rev-vdW-DF2 single point, 2 runs (71 atoms): 49 to 72 s each on 8 vCPUs (AMD EPYC, Intel Xeon).", "vdW-DF2 relaxation, 2 runs (71 atoms): 217 to 691 s each on 8 vCPUs (AMD EPYC, Intel Xeon).", "vdW-DF2 single point (71 atoms): 428 s on 16 vCPUs (Intel Xeon).", "vdW-DF2 single point (71 atoms): 85 s on 8 vCPUs (AMD EPYC)."]}